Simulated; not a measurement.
{"formula": "C7H6S4", "space_group": "P2_1/c", "property": "orbital make-up of the electronic states", "method": {"name": "r²SCAN+rVV10, with Löwdin's projections of the states", "program": "our DFT code", "known_error": "In our tests on 61 crystals, our DFT code and VASP agreed within 0.05 eV on a centre and 1 point on a share nine times in ten, but another choice of orbitals often changes a share by 10 to 60% of itself, and typically moves a centre by 0.1 eV, or by 0.3 for an early metal's d and 0.7 for a metal's p."}, "notes": ["Our DFT code projects the states on free atoms' orbitals, made orthogonal by Löwdin's method, and our own script averages over energy, so counts and shares are approximate.", "A shell's centre is the mean energy of the middle 80% of its filled states, over all its element's atoms, and its marks are the means around their 10% and 90% points. Its count includes its share of the bonds, so a formally empty shell has one too.", "Energies are from the valence-band top, and states are counted down to −12 eV, or −17 for C 2p and S 3p. A shell may have gaps between its marks, so its centre is a mean and needn't be a level. Weight in a distant band can pull a mark far out, and the centre too.", "The shares of the highest filled and the lowest empty state are means over any states that are degenerate with them. Those within 0.3 eV can differ, since a flatter band nearby can outweigh that state.", "The rest of the states lies in shells that aren't named, such as most elements' outer s, or in no orbital, as between the atoms.", "The remaining notes are on the crystal's structure and ground state.", "In a crystal of molecules, the gap in r²SCAN+rVV10 was typically 35 to 45% narrower than by G₀W₀ in our tests."], "values": {"filled_shells": {"C 2p": {"electrons_per_atom": 3.1, "centre_eV": null, "lower_mark_eV": null, "upper_mark_eV": -2.1}, "H 1s": {"electrons_per_atom": 0.7, "centre_eV": -5.5, "lower_mark_eV": -9.1, "upper_mark_eV": -3.3}, "S 3p": {"electrons_per_atom": 3.9, "centre_eV": -3.74, "lower_mark_eV": -8.5, "upper_mark_eV": -0.6}}, "shares_within_0.3_eV_of_the_valence_band_top_percent": {"S 3p": 56, "C 2p": 41, "H 1s": 2, "the rest": 2}, "shares_within_0.3_eV_of_the_conduction_band_bottom_percent": {"S 3p": 46, "C 2p": 44, "H 1s": 1, "the rest": 9}, "shares_of_the_highest_filled_state_percent": {"S 3p": 64, "C 2p": 33, "H 1s": 1, "the rest": 1}, "shares_of_the_lowest_empty_state_percent": {"S 3p": 45, "C 2p": 45, "H 1s": 1, "the rest": 9}}, "structure": {"cell": {"a": 8.178, "b": 10.179, "c": 10.143, "beta": 92.33}, "sites": [["C", "4e", 0.0598, 0.0773, 0.29], ["C", "4e", 0.1241, 0.1542, 0.9454], ["C", "4e", 0.1593, 0.0964, 0.4149], ["C", "4e", 0.1868, 0.2127, 0.4809], ["C", "4e", 0.2392, 0.5094, 0.9825], ["C", "4e", 0.325, 0.0262, 0.5968], ["C", "4e", 0.3532, 0.7257, 0.0852], ["H", "4e", 0.0196, 0.127, 1.0038], ["H", "4e", -0.0047, 0.6687, 0.2459], ["H", "4e", -0.0392, 0.4926, 0.8054], ["H", "4e", 0.1349, 0.0366, 0.213], ["H", "4e", 0.2182, 0.0787, -0.0398], ["H", "4e", 0.083, 0.1526, 0.8419], ["S", "4e", 0.2406, 0.675, 0.9458], ["S", "4e", 0.3099, 0.1922, 0.6236], ["S", "4e", 0.4017, 0.6185, 0.6129], ["S", "4e", 0.4149, 0.5977, 0.1897]], "relaxed_in": "r²SCAN+rVV10", "starting_structure": "a measured one from the Crystallography Open Database"}, "ground_state": {"method": "r²SCAN+rVV10", "program": "our DFT code", "energy_above_hull_meV_per_atom": 159, "magnetic_order": "none"}, "notes_on_the_results": {"notes": ["Part of C 2p lies far down, among the s bands, which pull its lower mark down to −12.5 eV, and can pull its centre too, which comes out at −6.08 eV, so neither is given as a value.", "The remaining notes are on the crystal's structure and ground state.", "Its volume ends 7% smaller than in the measured structure from which it began. The calculation leaves out thermal and zero-point expansion."]}, "run_times": {"this_property": ["Our DFT code, r²SCAN+rVV10 single point with density of states (68 atoms, 3×3×3 k-mesh, 252-point k-mesh for the density of states): 4.2 min on 16 vCPUs (Intel Xeon)."]}}